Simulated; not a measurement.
{"formula": "Tb", "space_group": "P6_3/mmc", "property": "relaxed structure and ground state", "method": {"name": "optB86b-vdW", "program": "VASP 6.6.1", "in_general": "The crystal is relaxed with density functional theory in VASP, a plane-wave PAW code, using optB86b-vdW, a nonlocal van der Waals functional, with spin. DFT starts from a learned potential's guess (PET-MAD or PET-OMat) where that lies near the starting structure, and from the starting structure too where the guess goes far. A few collinear magnetic orders are tried wherever a moment survives, and the relaxation keeps the starting symmetry unless such an order lowers it. All this is at 0 K, for perfectly ordered crystals, without zero-point energy, spin–orbit coupling or a Hubbard U. VASP gives the energies, forces and stresses, and our own optimiser moves the atoms and the cell, with the stress corrected for the finite cutoff.", "caveats": ["Holding 4f in the core can leave false steps in formation energy against La and Lu, which keep it in the valence. We haven't measured them in optB86b-vdW. A frozen 4f shell overstates the lanthanides' contraction. In our r²SCAN tests against measured cells, insulators' volumes were typically 2% too large with Pr or Nd and 1 to 2% too small with Dy to Tm, against 0.5% too large with Y, La or Lu.", "Our PAW files hold the 4f electrons of Tb in the core, as those of a trivalent ion, so its 4f moments and levels are left out unless a method treats that shell by name."]}, "notes": ["Tb is calculated as trivalent, with its 4f electrons held in the core, so their moment and levels are left out.", "Holding 4f in the core can leave false steps in formation energy against La and Lu, which keep it in the valence. We haven't measured them in optB86b-vdW. A frozen 4f shell overstates the lanthanides' contraction. In our r²SCAN tests against measured cells, insulators' volumes were typically 2% too large with Pr or Nd and 1 to 2% too small with Dy to Tm, against 0.5% too large with Y, La or Lu."], "values": {"volume_Å3_per_atom": 30.91, "density_g_per_cm3": 8.54, "formation_energy_eV_per_atom": 0.0, "band_gap_eV": 0.0, "magnetic_order_without_4f_moments": "none"}, "structure": {"cell": {"a": 3.571, "c": 5.598}, "sites": [["Tb", "2c", "1/3", "2/3", 0.25]], "relaxed_in": "optB86b-vdW", "starting_structure": "a measured one from the Crystallography Open Database", "before_relaxation": {"space_group": "P6_3/mmc", "cell": {"a": 3.601, "c": 5.694}, "sites": [["Tb", "2c", "1/3", "2/3", 0.25]]}}, "measured": ["Measured at an unlisted temperature: a = 3.601 Å and c = 5.694 Å (Spedding et al., Acta Crystallographica, 1956; COD 9010992). The relaxed volume is 3.3% smaller."], "notes_on_the_results": {"notes": ["Relaxed Tb: space group P6_3/mmc, 2 atoms in the primitive cell, 30.91 Å³ per atom, 8.54 g/cm³", "Neighbours: Tb has 12 Tb (6 at 3.48 and 6 at 3.57 Å) [anticuboctahedron].", "Formation energy: 0.000 eV per atom, from hcp Tb (space group P6_3/mmc).", "Magnetism: no moments. No lower state came from starting with parallel or opposed spins. Tb's 4f moment is left out, since its 4f electrons are held in the core.", "Band gap (optB86b-vdW): none, so it is a metal. The density of states at the Fermi level, averaged over about 0.1 eV, is 1.82 per eV per atom."]}, "run_times": {"this_calculation": ["VASP, optB86b-vdW single point, 7 runs (light settings): from 11 s (2 atoms, 847 k-points) to 50 s (4 atoms, 378 k-points, spin-polarised) on 16 vCPUs, summing to 2.7 min.", "The learned potential PET-OMat, finite-difference Hessian to precondition DFT's relaxation, 2 runs (2 atoms): 11 to 14 s each on 4 vCPUs (Intel Xeon).", "VASP, optB86b-vdW relaxation, 2 runs (2 atoms): 55 s (847 k-points, 4 steps) and 66 s (2,250 k-points, 3 steps) on 16 vCPUs (AMD EPYC).", "VASP, optB86b-vdW single point with band energies (2 atoms, 847 k-points, bands at 174 k-points): 27 s on 16 vCPUs (AMD EPYC).", "Together these used 85 vCPU-minutes."]}}